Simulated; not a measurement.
{"formula": "Ni12Ga3Si", "space_group": "P4/mmm", "property": "relaxed structure and formation energy", "method": {"name": "r²SCAN", "program": "dft", "known_error": "On magnetic metals in our tests, it missed measured formation enthalpies by 0.08 eV per atom and volumes by 2% on average. Its competing phases and elements may have used any of our builds. Put on one zero, their energies agreed within 0.13 meV per atom in nine of ten, but about one magnetic run in fifty ended in another state."}, "notes": ["A learned potential took the relaxation's first steps, and DFT finished it. No distortion of lower symmetry was looked for, except any that an order of spins or orbitals brings, so the crystal may be unstable against one.", "The hull is built from a list of measured and predicted phases of these elements, in the same method. Most of those were relaxed by a learned potential and then loosely by DFT, which in a few left the potential's cell as it was.", "In our tests the cohesive energies of 22 transition metals missed by 0.4 eV per atom on average, and a compound carries its elements' errors in proportion.", "The states at the Fermi level are averaged over about 0.1 eV.", "A label such as Ni1 counts that element's sites, in the structure's order.", "The formation energy is relative to ferromagnetic fcc Ni, α-Ga and diamond Si.", "Our list of phases has no other structure of this formula, so none was compared."], "caution": "Some of these results are doubtful; see the notes after them.", "structure": {"cell": {"a": 3.52, "c": 14.094}, "sites": [["Ni", "1a", 0, 0, 0], ["Ni", "1b", 0, 0, 0.5], ["Ni", "2g", 0, 0, 0.2534], ["Ni", "4i", 0, 0.5, 0.1263], ["Ni", "4i", 0, 0.5, 0.3804], ["Ga", "1c", 0.5, 0.5, 0], ["Ga", "2h", 0.5, 0.5, 0.252], ["Si", "1d", 0.5, 0.5, 0.5]], "relaxed_in": "r²SCAN", "before_relaxation": {"source": "a calculated one from the Alexandria database", "space_group": "P4/mmm", "cell": {"a": 3.56, "c": 14.282}, "sites": [["Ni", "1a", 0, 0, 0], ["Ni", "1b", 0, 0, 0.5], ["Ni", "2g", 0, 0, 0.2539], ["Ni", "4i", 0, 0.5, 0.1263], ["Ni", "4i", 0, 0.5, 0.381], ["Ga", "1c", 0.5, 0.5, 0], ["Ga", "2h", 0.5, 0.5, 0.2522], ["Si", "1d", 0.5, 0.5, 0.5]]}}, "values": {"formation_energy_eV_per_atom": -0.317, "energy_above_hull_meV_per_atom": 1, "cohesive_energy_eV_per_atom": 4.63, "band_gap_eV": 0.0, "states_at_fermi_level_per_eV_per_atom": 0.59, "unenhanced_sommerfeld_coefficient_mJ_per_K2_per_mol_of_atoms": 1.39, "density_g_per_cm3": 8.96, "volume_Å3_per_atom": 10.91, "magnetic_order": "ferromagnetic", "kind_of_order_is_decided_in_this_method": true, "net_moment_μB_per_formula_unit": 3.24, "dimensions_of_bonding": 3, "is_polar": false, "nearest_neighbours_Å": {"Ni–Ni": 2.44, "Ni–Si": 2.44, "Ni–Ga": 2.49}, "neighbours": {"Ni1, Ni3 and Ni4": "4 Ga at 2.49 to 2.50 Å and 8 Ni at 2.49 to 2.51 Å [cuboctahedron]", "Ni2": "8 Ni at 2.44 Å and 4 Si at 2.49 Å [cuboctahedron]", "Ni5": "8 Ni (2 at 2.44, 4 at 2.49 and 2 at 2.51 Å), 2 Si at 2.44 Å and 2 Ga at 2.52 Å [cuboctahedron]", "Ga1 and Ga2": "12 Ni at 2.49 to 2.52 Å [cuboctahedron]", "Si": "12 Ni (8 at 2.44 and 4 at 2.49 Å) [cuboctahedron]"}, "shortest_distances_of_other_pairs_Å": {"Ga–Si": 3.5, "Ga–Ga": 3.52, "Si–Si": 3.52}, "lowest_mixture_of_other_formulas": [{"formula": "Ni3Ga", "space_group": "Pm-3m", "share_of_atoms": 0.5, "formation_energy_eV_per_atom": -0.278, "structure_is_from": "the Materials Project"}, {"formula": "Ni6GaSi", "space_group": "P4/mmm", "share_of_atoms": 0.5, "formation_energy_eV_per_atom": -0.36, "structure_is_from": "the Materials Project"}], "energy_above_that_mixture_meV_per_atom": 1}, "notes_on_the_results": {"notes": ["The relaxed crystal is itself among the listed phases, one from Alexandria.", "DFT often gives a metal weak moments that the real one lacks, so this one's may not be real."]}, "run_times": {"relaxation_and_ground_state": ["The learned potential PET-OMat, first guess at the structure, which DFT may not use (16 atoms): 12 s on 4 vCPUs (Intel Xeon).", "r²SCAN single point, 10 runs (16 atoms): from 20 s (256 k-points, light settings) to 73 s (256 k-points, spin-polarised, light settings) on 4 vCPUs (Intel Xeon), summing to 7.5 min.", "r²SCAN single point, 3 runs (16 atoms): from 24 s (1,176 k-points) to 38 s (256 k-points, spin-polarised, light settings) on 16 vCPUs, summing to 90 s.", "r²SCAN relaxation (16 atoms, 256 k-points, spin-polarised, 5 steps): 26 s on 16 vCPUs (Intel Xeon).", "r²SCAN single point with band energies (16 atoms, 1,176 k-points, bands at 141 k-points, spin-polarised): 63 s on 16 vCPUs (Intel Xeon).", "Together these used 79 vCPU-minutes."]}}